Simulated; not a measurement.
{"formula": "C12H12AgN3O3S", "space_group": "P-1", "property": "refractive index and optical absorption", "method": {"name": "r²SCAN+rVV10 by independent particles, moved to HSE06's gap, without excitons, local fields, phonons or spin–orbit coupling", "program": "dft", "known_error": "In our tests on 54 crystals with direct gaps over 1.2 eV, it missed the refractive index measured below the gap by 3% on average, while Abbe numbers were about a quarter too high, and absorption near the edge was often only half the measured."}, "notes": ["Local fields would lower the index and the absorption most for light polarised perpendicular to its chains.", "The remaining notes are on the crystal's structure and ground state.", "r²SCAN+rVV10 puts Cu's and Ag's filled d levels too high, so such a compound's gap is typically 0.6 to 1.1 eV too narrow, and can close."], "values": {"refractive_index_at_long_wavelengths": 1.79, "electronic_permittivity": 3.21, "refractive_index_at_589_nm": 1.83, "refractive_index_at_589_nm_by_polarisation": {"at 41° from b": 1.75, "at 35° from a": 1.84, "at 45° from c": 1.91}, "birefringence_at_long_wavelengths": 0.141, "birefringence_at_589_nm": 0.156, "abbe_number": 27, "onset_of_direct_absorption_at_1_per_μm_eV": 4.18, "onset_above_band_gap_eV": 0.03, "onset_of_direct_absorption_at_10_per_μm_eV": 5.21, "direct_absorption_at_589_nm_per_μm": 0, "efficiency_of_an_ideal_solar_cell_0.5_μm_thick_by_direct_absorption_percent": 0.0}, "structure": {"cell": {"a": 7.502, "b": 7.843, "c": 12.008, "alpha": 88.41, "beta": 77.82, "gamma": 69.57}, "sites": [["Ag", "2i", 0.2225, 0.3275, 0.2208], ["C", "2i", 0.061, 0.7717, 0.9043], ["C", "2i", 0.0827, 0.7646, 0.1006], ["C", "2i", 0.0928, 0.267, 0.8747], ["C", "2i", 0.0884, 0.7844, 0.5848], ["C", "2i", 0.1436, 0.4785, 0.5752], ["C", "2i", 0.1611, 0.7827, 0.9869], ["C", "2i", 0.1838, 0.2754, 0.9624], ["C", "2i", 0.1847, 0.7749, 0.1932], ["C", "2i", 0.225, 0.7711, 0.4844], ["C", "2i", 0.2824, 0.4521, 0.475], ["C", "2i", 0.3232, 0.6015, 0.4267], ["C", "2i", 0.4696, 0.5806, 0.3176], ["O", "2i", 0.3597, 0.0881, 0.6305], ["O", "2i", 0.386, 0.0372, 0.2964], ["O", "2i", 0.3798, 0.8529, 0.7337], ["N", "2i", 0.0457, 0.6417, 0.6298], ["N", "2i", 0.1092, 0.256, 0.0716], ["N", "2i", 0.4489, 0.9682, 0.689], ["H", "2i", 0.0102, 0.9145, 0.6315], ["H", "2i", 0.0852, 0.7998, 0.2766], ["H", "2i", 0.1183, 0.788, 0.8157], ["H", "2i", 0.109, 0.3638, 0.6129], ["H", "2i", 0.1601, 0.2813, 0.7875], ["H", "2i", 0.2508, 0.8799, 0.1798], ["H", "2i", 0.2583, 0.8898, 0.4527], ["H", "2i", 0.2969, 0.8081, 0.9616], ["H", "2i", 0.3206, 0.3, 0.9452], ["H", "2i", 0.3581, 0.3161, 0.4361], ["H", "2i", 0.4065, 0.5458, 0.6864], ["H", "2i", 0.5185, 0.6968, 0.3073], ["S", "2i", 0.3808, 0.555, 0.1906]], "relaxed_in": "r²SCAN+rVV10", "starting_structure": "a measured one from the Crystallography Open Database"}, "ground_state": {"method": "r²SCAN+rVV10", "program": "dft", "energy_above_hull_meV_per_atom": 352, "magnetic_order": "none"}, "notes_on_the_results": {"notes": ["Every transition is moved up by 1.16 eV, which makes the least direct gap 4.16 eV, as in HSE06. That is also its band gap, to within 0.02 eV.", "The transition across r²SCAN+rVV10's least direct gap, at Γ, is weak: its Kane energy 2|p|²/m is 0.02 eV, as a mean over polarisations. The first transition at that point whose mean Kane energy is 1 eV or more lies 1.54 eV higher.", "Some polarisation reaches 1 per μm at 4.16 eV, and at 4.35 eV all of them do, a spread of 0.19 eV. The first polarisation lies at 35° from b and the last at 49° from b, 57° apart. In between, the strongest absorption falls back to 1.9 per μm, at 4.28 eV.", "Up to 11 eV, the mean ε₂, smoothed by 0.1 eV, has peaks of 0.67 at 4.6 eV, 5.3 at 6.6 eV and 1.9 at 10.5 eV.", "The onsets share the error of HSE06's gap. In our tests on crystals other than halides to which it gave 4 to 6 eV, HSE06 missed 14 measured band gaps by 0.4 eV on average, nearly always too narrow, and 28 edges of absorption by as much, either way.", "The remaining notes are on the crystal's structure and ground state.", "Its volume ends 7% smaller than in the measured structure from which it began. The calculation leaves out thermal and zero-point expansion."]}, "run_times": {"this_property": ["HSE06 single point with band energies (64 atoms, 18 k-points, bands at 6 k-points): 37 s on 32 vCPUs (AMD EPYC).", "r²SCAN+rVV10 single point with independent-particle optics (64 atoms, 32 k-points, 274 bands, k·p interpolation between the k-points): 60 s on 16 vCPUs (AMD EPYC).", "r²SCAN+rVV10 single point with independent-particle optics (64 atoms, 32 k-points, 1 k-point for the optics, 90 empty bands): 41 s on 16 vCPUs (AMD EPYC).", "Together these used 47 vCPU-minutes."]}}